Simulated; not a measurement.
{"formula": "Y5Ir3", "space_group": "P4/ncc", "property": "surface energy and work function", "of": {"face": "(0 0 1)", "termination": "half a plane of Y, with 4 Y at 0.73 Å beneath it as cut"}, "method": {"name": "r²SCAN on a slab", "program": "dft", "known_error": "In our r²SCAN tests, work functions were 0.2 eV too low on average and up to 0.7 (37 faces of 16 crystals), and five elements' mean surface energies within 21% of measurement; compounds' are untested."}, "notes": ["The surface stress is rough: in our test on one face of a metal, it went from 0.8 to 1.9 N/m with the mesh and the thickness.", "The cut leaves half of one plane on each side, and a face that ends in a whole plane can have very different values.", "The cut breaks 16.9 Y–Ir (2.85 to 2.92 Å), 11.8 Y–Y (3.20 to 3.69 Å) and 1.7 Ir–Ir (3.20 Å) bonds per nm², for the two new faces together.", "The slab is bare and stoichiometric. A learned potential (PET-OMat) chose its cut and starting positions, from which r²SCAN relaxed it. A reconstruction may have been missed, and no other thickness was tried.", "The values leave out spin–orbit coupling."], "caution": "The crystal's structure or ground state is in some doubt; see the notes after the results.", "structure": {"origin_choice": 2, "cell": {"a": 10.877, "c": 6.393}, "sites": [["Y", "4b", 0.75, 0.25, 0], ["Y", "16g", 0.0421, 0.1613, 0.1141], ["Ir", "4c", 0.25, 0.25, 0.3665], ["Ir", "8f", 0.0968, 0.9032, 0.25]], "relaxed_in": "r²SCAN", "starting_structure": "a calculated one from the Materials Project", "slab": {"atoms": 64, "thickness_A": 12.8, "surface_cell": {"a": 10.88, "b": 10.88, "gamma": 90.0}}}, "values": {"surface_energy_J_per_m2": 1.49, "work_function_eV": 3.07, "tensile_surface_stress_averaged_over_directions_N_per_m": 0.2, "outer_atoms_move_out_from_slab_middle_A": {"Y": 0.11}}, "ground_state": {"method": "r²SCAN", "program": "dft", "energy_above_hull_meV_per_atom": 0, "magnetic_order": "none"}, "notes_on_the_results": {"notes": ["Another cut of this face gives 1.42 J/m², as the mean of its two sides.", "The remaining notes are on the crystal's structure and ground state.", "Learned potentials relaxed some other structures of this formula and put them higher, and DFT didn't calculate them, so one may still be lower."]}, "run_times": {"this_property": ["The learned potential PET-OMat, first guess at the structure, which DFT may not use (32 atoms): 14 s on 4 vCPUs (AMD EPYC).", "The learned potential PET-OMat, screening and relaxations of candidate slabs, 5 runs: from 55 s (at most 112 atoms, 1 face) to 5.4 min (at most 112 atoms, 9 faces) on 16 vCPUs (AMD EPYC), summing to 12 min.", "r²SCAN relaxation in a fixed cell, 5 runs (cell with vacuum): from 39 s (32 atoms, 24 k-points, 5 steps) to 4.2 min (64 atoms, 18 k-points, 5 steps) on 16 vCPUs (AMD EPYC), summing to 11 min.", "r²SCAN single point, 8 runs: from 26 s (32 atoms, 45 k-points, cell with vacuum) to 3.0 min (64 atoms, 36 k-points, cell with vacuum) on 16 vCPUs (AMD EPYC), summing to 11 min.", "Together these used 9.2 vCPU-hours.", "These runs were for 5 cuts of its faces together."]}}